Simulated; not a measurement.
{"formula": "SrPdBi", "space_group": "P-6m2", "property": "relaxed structure and formation energy", "method": {"name": "r²SCAN+rVV10", "program": "our DFT code"}, "notes": ["A learned potential took the relaxation's first steps, and DFT finished it. No distortion of lower symmetry was looked for, except any that an order of spins or orbitals brings, so the crystal may be unstable against one.", "The values with spin–orbit coupling rest on a further run, with no atom moved. All the others leave it out. In our tests on six compounds, our DFT code and VASP differed by 0.01 eV per atom on average in the coupling's effect on the formation energy.", "The hull is built from a list of measured and predicted phases of these elements, in the same method. Most of those were relaxed by a learned potential and then loosely by DFT, which in a few left the potential's cell as it was.", "In our tests the cohesive energies of 22 transition metals missed by 0.4 eV per atom on average, and a compound carries its elements' errors in proportion.", "Without spin–orbit coupling, which lowers free atoms of Tl, Pb, Bi and Po, the cohesive energy is too high.", "The states at the Fermi level are averaged over about 0.1 eV.", "The formation energy is relative to fcc Sr (ferromagnetic in r²SCAN+rVV10, unlike the real metal; the moments lower that metal by about 8 meV per Sr atom), fcc Pd (ferromagnetic in r²SCAN+rVV10, unlike the real metal; the moments lower that metal by about 10 meV per Pd atom) and rhombohedral Bi."], "structure": {"cell": {"a": 4.737, "c": 4.226}, "sites": [["Sr", "1a", 0, 0, 0], ["Pd", "1d", "1/3", "2/3", 0.5], ["Bi", "1f", "2/3", "1/3", 0.5]], "relaxed_in": "r²SCAN+rVV10", "before_relaxation": {"source": "a calculated one from the Alexandria database", "space_group": "P-6m2", "cell": {"a": 4.819, "c": 4.22}, "sites": [["Sr", "1a", 0, 0, 0], ["Pd", "1d", "1/3", "2/3", 0.5], ["Bi", "1f", "2/3", "1/3", 0.5]]}}, "values": {"formation_energy_eV_per_atom": -0.809, "energy_above_hull_meV_per_atom": 24, "cohesive_energy_eV_per_atom": 3.79, "band_gap_eV": 0.0, "states_at_fermi_level_per_eV_per_atom": 0.45, "unenhanced_sommerfeld_coefficient_mJ_per_K2_per_mol_of_atoms": 1.05, "density_g_per_cm3": 8.15, "volume_Å3_per_atom": 27.38, "magnetic_order": "none", "formation_energy_with_spin_orbit_eV_per_atom": -0.798, "band_gap_with_spin_orbit_eV": 0.0, "states_at_fermi_level_with_spin_orbit_per_eV_per_atom": 0.37, "dimensions_of_bonding": 3, "is_polar": false, "nearest_neighbours_Å": {"Pd–Bi": 2.74, "Sr–Pd": 3.46}, "neighbours": {"Sr": "6 Pd at 3.46 Å and 6 Bi at 3.46 Å", "Pd": "3 Bi at 2.74 Å and 6 Sr at 3.46 Å", "Bi": "3 Pd at 2.74 Å and 6 Sr at 3.46 Å"}, "lowest_mixture_of_other_formulas": [{"formula": "Sr3Pd2Bi3", "space_group": "Cmcm", "share_of_atoms": 0.667, "formation_energy_eV_per_atom": -0.873, "structure_is_from": "Alexandria"}, {"formula": "SrPd2Bi", "space_group": "Pna2_1", "share_of_atoms": 0.333, "formation_energy_eV_per_atom": -0.677, "structure_is_by_analogy": true}], "energy_above_that_mixture_meV_per_atom": -1}, "notes_on_the_results": {"notes": ["The crystal lies 24 meV per atom above another structure of this formula, one built by analogy with a form of CaPdBi, in space group Pnma. That structure has a formation energy of −0.833 eV per atom and 26.0 Å³ per atom, and is listed with 12 atoms in its primitive cell. On its own mesh of k-points, that structure's gap is zero in r²SCAN+rVV10.", "No lower state came from starting with parallel or opposed spins."], "on_the_method": {"known_error": "On compounds with a large volume per atom in our tests, it missed measured formation enthalpies by 0.06 eV per atom and volumes by 1.7% on average. Its competing phases and elements may have used any of our builds. Put on one zero, their energies agreed within 0.13 meV per atom in nine of ten, but about one magnetic run in fifty ended in another state."}}, "run_times": {"relaxation_and_ground_state": ["The learned potential PET-MAD, first guess at the structure, which DFT may not use (3 atoms): 17 s on 4 vCPUs (AMD EPYC).", "Our DFT code, r²SCAN+rVV10 single point, 8 runs: from 7 s (3 atoms, 8×8×8 k-mesh, light settings) to 28 s (6 atoms, 256 k-points, spin-polarised, light settings) on 4 vCPUs (Intel Xeon), summing to 2.0 min.", "Our DFT code, r²SCAN+rVV10 relaxation (3 atoms, 576 k-points, 5 steps): 15 s on 4 vCPUs (Intel Xeon).", "Our DFT code, r²SCAN+rVV10 relaxation (3 atoms, 2,940 k-points, 7 steps): 19 s on 16 vCPUs (Intel Xeon).", "Our DFT code, r²SCAN+rVV10 single point with band energies (3 atoms, 9×9×9 k-mesh, bands at 224 k-points): 14 s on 4 vCPUs (Intel Xeon).", "Our DFT code, r²SCAN+rVV10 single point with density of states (3 atoms, 2,016 k-points): 21 s on 4 vCPUs (Intel Xeon).", "Our DFT code, r²SCAN+rVV10+SOC single point with density of states (3 atoms, 2,016 k-points): 24 s on 16 vCPUs (Intel Xeon).", "Together these used 24 vCPU-minutes."]}}